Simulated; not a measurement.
{"formula": "Na3MnNp2Te6", "space_group": "C2/m", "property": "Bader charges", "method": {"name": "r²SCAN+rVV10, with Bader's analysis of the density", "program": "our DFT code", "known_error": "In our tests on over 100 crystals, our DFT code's and VASP's mean charges of an element differed by 0.01 e in the median, and by about 0.3 e at most, in perchlorates, where our DFT code's match a calculation with all the electrons."}, "notes": ["A Bader charge is not an oxidation state: in a salt it's usually smaller, and in an alloy it also counts how the atoms share the space.", "Our own script averages the atoms' charges, and gives any maximum of the density on a bond between two like atoms of a non-metal or metalloid to those atoms.", "Electrons between the atoms, as in an electride, count as an atom's unless the density has a maximum there.", "The values leave out spin–orbit coupling.", "The remaining notes are on the crystal's structure and ground state.", "A partly filled 5f shell has several states in r²SCAN, and a calculation can end in one that is up to 0.1 eV per atom above the lowest, with another gap and another ranking of the magnetic orders. In our tests, r²SCAN's volumes for metals with moments on uranium, plutonium or americium ran from 6% too small to 15% too large.", "The ground state's moments on neptunium are the spins alone, without the orbital moments that spin–orbit coupling brings. The real moments on neptunium, and their order, may be quite different, and in many such metals they vanish.", "r²SCAN+rVV10 can give a metal moments that are too large, or that the real one lacks, and can choose the wrong order."], "caution": "The crystal's structure or ground state is in some doubt; see the notes after the results.", "structure": {"cell": {"a": 7.588, "b": 13.172, "c": 7.811, "beta": 108.98}, "sites": [["Na", "2a", 0, 0, 0], ["Na", "4g", 0, 0.3287, 0], ["Mn", "2d", 0, 0.5, 0.5], ["Np", "4h", 0, 0.166, 0.5], ["Te", "4i", 0.2589, 0, 0.7322], ["Te", "8j", 0.2366, 0.3401, 0.7316]], "relaxed_in": "r²SCAN+rVV10", "starting_structure": "a calculated one from the Alexandria database"}, "values": {"mean_charges_e": {"Na": 0.85, "Mn": 1.06, "Np": 1.68, "Te": -1.16}, "mean_basin_volumes_Å3": {"Na": 10.1, "Mn": 14.7, "Np": 23.0, "Te": 46.3}}, "ground_state": {"method": "r²SCAN+rVV10", "program": "our DFT code", "energy_above_hull_meV_per_atom": 28, "magnetic_order": "ferromagnetic", "kind_of_order_is_decided_in_this_method": false}, "notes_on_the_results": {"notes": ["The remaining notes are on the crystal's structure and ground state.", "The magnetic order is undecided, since the lowest states are too close to rank with confidence.", "The ground state's Fermi level lies about 0.5 eV below a gap of about 0.7 eV, with 1 hole between them for every 12 atoms. DFT can miss strong correlation in the 5f bands of neptunium, so the real states at the Fermi level may be quite different."]}, "run_times": {"this_property": ["Our DFT code, r²SCAN+rVV10 single point with Bader charges (12 atoms, 320 k-points, spin-polarised): 3.0 min on 16 vCPUs (Intel Xeon)."]}}